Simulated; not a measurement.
{"formula": "KAgRe2O8", "space_group": "C2/m", "property": "relaxed structure and formation energy", "method": {"name": "r²SCAN", "program": "our DFT code", "known_error": "On oxides and halides in our tests, it missed measured formation enthalpies by 0.07 eV per atom and volumes by 1% on average. Its competing phases and elements may have used any of our builds. Put on one zero, their energies agreed within 0.13 meV per atom in nine of ten, but about one magnetic run in fifty ended in another state."}, "notes": ["The values with spin–orbit coupling rest on a further run, with no atom moved. All the others leave it out. In our tests on six compounds, our DFT code and VASP differed by 0.01 eV per atom on average in the coupling's effect on the formation energy.", "The hull is built from a list of measured and predicted phases of these elements, in the same method. Most of those were relaxed by a learned potential and then loosely by DFT, which in a few left the potential's cell as it was.", "In our tests the cohesive energies of 22 transition metals missed by 0.4 eV per atom on average, and a compound carries its elements' errors in proportion.", "A label such as O1 counts that element's sites, in the structure's order.", "The formation energy is relative to bcc K, fcc Ag, hcp Re and O₂ molecules.", "Our list of phases has no other structure of this formula, so none was compared.", "r²SCAN puts Cu's and Ag's filled d levels too high, so such a compound's gap is typically 0.8 to 1.5 eV too narrow, and can close."], "values": {"formation_energy_eV_per_atom": -1.686, "energy_above_hull_meV_per_atom": 48, "cohesive_energy_eV_per_atom": 5.15, "band_gap_eV": 2.92, "gap_is_direct": false, "least_direct_gap_eV": 2.95, "density_g_per_cm3": 5.45, "volume_Å3_per_atom": 16.44, "magnetic_order": "none", "formation_energy_with_spin_orbit_eV_per_atom": -1.674, "band_gap_with_spin_orbit_eV": 2.86, "least_direct_gap_with_spin_orbit_eV": 2.88, "dimensions_of_bonding": 3, "is_polar": false, "nearest_neighbours_Å": {"Re–O": 1.73, "Ag–O": 2.4, "K–O": 2.68}, "neighbours": {"K": "10 O (2 at 2.68, 4 at 2.99 and 4 at 3.26 Å) [4 more O at 3.86 Å]", "Ag": "6 O (4 at 2.40 and 2 at 2.73 Å) [AgO₆ octahedron, uneven bonds, angles 77 to 103°]", "Re": "4 O (2 at 1.73 and 2 at 1.74 Å) [ReO₄ tetrahedron]", "O1": "1 Re at 1.73 Å and 1 K at 2.68 Å", "O2": "1 Re at 1.73 Å, 1 Ag at 2.73 Å (Re–O–Ag 114°) and 2 K at 3.26 Å", "O3": "1 Re at 1.74 Å, 1 Ag at 2.40 Å (Re–O–Ag 121°) and 1 K at 2.99 Å"}, "shortest_distances_of_other_pairs_Å": {"Ag–Re": 3.61, "K–Re": 3.67}, "lowest_mixture_of_other_formulas": [{"formula": "AgReO4", "space_group": "I4_1/a", "share_of_atoms": 0.5, "formation_energy_eV_per_atom": -1.414, "structure_is_from": "the Materials Project"}, {"formula": "KReO4", "space_group": "I4_1/a", "share_of_atoms": 0.5, "formation_energy_eV_per_atom": -2.054, "structure_is_from": "the Materials Project"}], "energy_above_that_mixture_meV_per_atom": 48}, "structure": {"cell": {"a": 10.792, "b": 5.8, "c": 6.795, "beta": 111.9}, "sites": [["K", "2a", 0, 0, 0], ["Ag", "2d", 0, 0.5, 0.5], ["Re", "4i", 0.2113, 0, 0.6837], ["O", "4i", 0.1611, 0, 0.4105], ["O", "4i", 0.3836, 0, 0.7936], ["O", "8j", 0.1452, 0.241, 0.7609]], "relaxed_in": "r²SCAN", "before_relaxation": {"source": "a calculated one from the Alexandria database", "space_group": "C2/m", "cell": {"a": 11.63, "b": 6.041, "c": 7.009, "beta": 114.16}, "sites": [["K", "2a", 0, 0, 0], ["Ag", "2d", 0, 0.5, 0.5], ["Re", "4i", 0.2025, 0, 0.6747], ["O", "4i", 0.1667, 0, 0.4062], ["O", "4i", 0.3661, 0, 0.8141], ["O", "8j", 0.1344, 0.2353, 0.737]]}}, "notes_on_the_results": {"notes": ["DFT reaches this structure both by itself and after a learned potential has taken the relaxation's first steps. No distortion of lower symmetry was looked for, except any that an order of spins or orbitals brings, so the crystal may be unstable against one.", "Through its 6 O, Ag shares corners with 6 Re. Through its 4 O, Re shares corners with 3 Ag. That count leaves out K.", "No moments survive from a start with parallel spins.", "The band gap is indirect, from the zone-boundary point k = (0.5, 0.5, 0) to the zone-boundary point k = (0.5, 0.5, −0.5). The least direct gap lies at the zone-boundary point k = (0.5, 0.5, −0.5). Here k is in the reciprocal axes of the conventional cell."]}, "run_times": {"relaxation_and_ground_state": ["The learned potential PET-MAD, first guess at the structure, which DFT may not use (12 atoms): 19 s on 4 vCPUs (AMD EPYC).", "Our DFT code, r²SCAN single point, 3 runs (12 atoms): from 10 s (30 k-points) to 19 s (48 k-points, spin-polarised) on 4 vCPUs (Intel Xeon), summing to 48 s.", "Our DFT code, r²SCAN relaxation, 3 runs (12 atoms): from 19 s (30 k-points, 7 steps) to 26 s (48 k-points, 8 steps) on 4 vCPUs (Intel Xeon), summing to 65 s.", "Our DFT code, r²SCAN relaxation (12 atoms, 196 k-points, 2 steps): 3 s on 16 vCPUs (AMD EPYC).", "Our DFT code, r²SCAN single point with band energies (12 atoms, 48 k-points, bands at 90 k-points): 3 s on 16 vCPUs (AMD EPYC).", "Our DFT code, r²SCAN single point with band energies, 2 runs (12 atoms, 48 k-points): 9 s (bands at 15 k-points) and 20 s (bands at 59 k-points) on 4 vCPUs (Intel Xeon).", "Our DFT code, r²SCAN+SOC single point with band energies (12 atoms, 30 k-points, bands at 12 k-points): 9 s on 16 vCPUs (Intel Xeon).", "Together these used 15 vCPU-minutes."]}}